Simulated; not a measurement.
{"formula": "Cu2MgSnTe4", "space_group": "I-42m", "property": "point defect", "of": {"defect": "Mg on Cu's site"}, "method": {"name": "HSE06 supercell at one k-point, with the atoms held where r²SCAN+rVV10 left them after a search in PBEsol, and corrected for its size", "program": "VASP 6.6.1, with our DFT code for the band gap and the permittivities, and pydefect 0.10.1 for the correction", "known_error": "This sort of defect wasn't checked systematically, but donors' levels deeper than 0.1 eV were 0.3 eV from measured ones on average, and anion vacancies' 0.5 eV."}, "notes": ["Charges from +1 to −1 were calculated, in a supercell of 48 atoms whose images lie 11.6 Å apart. There, at one mean-value k-point, away from Γ, VASP relaxed seven defect structures with PBEsol, and then, with r²SCAN+rVV10, the best at each charge that the defect held. A relaxation stops, often at its first step in the second functional, once it is predicted to gain under 4 meV more in the first or 8 meV in the second, and that gain is counted. One that runs out of steps may have up to 50 meV left. The size correction (after Kumagai and Oba) uses a static permittivity of 11.1 to 12.1 by axis, from our DFT code's perturbation theory with r²SCAN. That functional gives this crystal a direct gap of only 0.41 eV, so the permittivity is a rough one, from a coarse k-mesh that avoids the points of high symmetry.", "Only the nearest neighbours are listed, so longer bonds may be left out.", "A shallow level's depth isn't the hybrid's own, since the model takes its mass and permittivity from the study in r²SCAN.", "The remaining notes are on the crystal's structure and ground state.", "The ground state's two gaps alone don't show whether spin–orbit coupling has inverted the bands.", "r²SCAN+rVV10 puts Cu's and Ag's filled d levels too high, so such a compound's gap is typically 0.6 to 1.1 eV too narrow, and can close.", "With spin–orbit coupling a gap in r²SCAN+rVV10 is usually too narrow, unless the bands are inverted, so it needn't be nearer the real one than the gap without."], "caution": "Some of these results are doubtful; see the notes after them.", "values": {"host_band_gap_eV": 0.93, "stable_charges": [1, 0], "transition_levels": [{"charges": "+1/0", "above_valence_band_eV": 0.9, "below_conduction_band_eV": 0.03, "kind": "shallow donor"}]}, "structure": {"cell": {"a": 6.197, "c": 12.299}, "sites": [["Cu", "4d", 0, 0.5, 0.25], ["Mg", "2a", 0, 0, 0], ["Sn", "2b", 0, 0, 0.5], ["Te", "8i", 0.2497, 0.2497, 0.1405]], "relaxed_in": "r²SCAN+rVV10", "starting_structure": "a calculated one from the Open Quantum Materials Database"}, "ground_state": {"method": "r²SCAN+rVV10", "program": "our DFT code", "energy_above_hull_meV_per_atom": 28, "magnetic_order": "none"}, "notes_on_the_results": {"notes": ["VASP then ran HSE06 on two of the defect's structures and on the perfect cell, with the atoms held. Those are the states that were stable in r²SCAN or might become so, and the hybrid hasn't tested any other charge. The valence-band top is the perfect cell's highest level, moved by r²SCAN's step from its k-point to the true top, and the gap of 0.9 eV is HSE06's by our DFT code. These values leave out spin–orbit coupling, which narrows the ground state's gap by 0.16 eV.", "As the Fermi level rises through the gap, the defect's charge goes from +1 to 0. (+1/0) is shallow: no deeper state of its electron was found, and a hydrogen-like model with a calculated band mass of 0.29 free-electron masses binds it by roughly 0.03 eV. No negative state was found to be stable in the gap.", "Counting from the valence-band top, the study from r²SCAN+rVV10's energies, in the same gap, has (+1/0) shallow, about 0.03 eV from the conduction-band bottom by a hydrogen-like model.", "At a charge of +1, it has 4 Te at 2.75 Å, where Cu had 4 Te at 2.57 Å.", "In HSE06 some of the charge is in a band at a charge of 0, so that state is left out.", "At a charge of −1 the extra electrons spread widely from each of the search's usual starting structures that settled in PBEsol, whose conduction band lies too low. So two distorted starting structures were relaxed again at a k-point where that band lies 0.22 eV higher. None gave a settled structure with those electrons localised in the gap. A DX centre isn't ruled out.", "These further numbers aren't settled. A state at a charge of 0 isn't counted, since some of the charge is in a band. If it is counted, then by HSE06's own states, at +1 and 0, (+1/0) lies 0.15 eV inside the conduction band. The energy of so spread an electron depends on the cell. At its one k-point, the perfect crystal's lowest empty level lies 0.37 eV above the conduction-band bottom, and the electron gains up to 0.09 eV by exchange with itself."]}, "run_times": {"this_property": ["Our DFT code, r²SCAN single point, 2 runs (8 atoms): 11 s (144 k-points) and 16 s (36 k-points) on 4 vCPUs (AMD EPYC).", "Our DFT code, r²SCAN single point with band energies, 3 runs (8 atoms): from 10 s (75 k-points, bands at 4 k-points) to 23 s (5×5×5 k-mesh, bands at 61 k-points) on 4 vCPUs (AMD EPYC), summing to 47 s.", "Our DFT code, HSE06 single point with band energies (8 atoms, 75 k-points, bands at 2 k-points): 76 s on 16 vCPUs (AMD EPYC).", "Our DFT code, HSE06 single point (8 atoms, 75 k-points): 31 s on 16 vCPUs (AMD EPYC).", "Our DFT code, r²SCAN DFPT permittivity and Born charges with their ground state (8 atoms, 32 k-points): 6.8 min on 4 vCPUs (AMD EPYC).", "Our DFT code, r²SCAN DFPT Γ-point phonons with their ground state (8 atoms, 32 k-points): 30 min on 4 vCPUs (AMD EPYC).", "pydefect, finite-size charge corrections, 7 runs: 2 to 3 s each on 4 vCPUs, summing to 19 s.", "Its runs, timed or not, include those on the perfect crystal, and the semilocal search for the defect's structures."]}}